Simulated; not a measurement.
{"formula": "GdCrOS2", "space_group": "C2/m", "property": "effective masses", "method": {"name": "r²SCAN without spin–orbit coupling or phonons, as the bare bands' conductivity masses, averaged over each edge's carriers at 300 K", "program": "The DFT code and BoltzTraP2 26.3.1", "known_error": "We have no test on magnets, whose masses depend strongly on the functional."}, "notes": ["A carrier's mass is the harmonic mean over directions.", "The distance to the next band is the least at one k-point, among the states within 0.1 eV of the edge.", "Spin–orbit coupling on its heavy atoms can change the masses markedly.", "The moments are held in their order, which a real crystal may have lost at 300 K. Another order, even of nearly the same energy, can halve or double a heavy mass.", "Values are capped at 50 mₑ. A heavier mass is only rough, and the interpolation's noise can make it far too light.", "The remaining notes are on the crystal's structure and ground state.", "r²SCAN can choose the wrong magnetic order, or give one to a crystal that really has none."], "caution": "Some of these results are doubtful; see the notes after them.", "structure": {"cell": {"a": 11.404, "b": 3.627, "c": 7.818, "beta": 90.58}, "sites": [["Gd", "4i", 0.2353, 0, 0.2955], ["Cr", "2a", 0, 0, 0], ["Cr", "2d", 0, 0.5, 0.5], ["O", "4i", 0.333, 0, 0.5619], ["S", "4i", 0.0473, 0, 0.6993], ["S", "4i", 0.3616, 0, 0.9687]], "relaxed_in": "r²SCAN", "starting_structure": "a calculated one, made by putting other elements into a structure from the Materials Project or the Crystallography Open Database and relaxing it with the learned potential PET-OMat"}, "values": {"electron_mass_mₑ": 2.1, "electron_masses_by_direction_mₑ": {"along c": 0.79, "along b": 5.6, "along a": "over 50"}, "electron_density_of_states_mass_mₑ": 4.9, "effective_density_of_conduction_states_at_300_K_per_cm3": 2.7e+20, "distance_to_the_next_conduction_band_of_its_spin_eV": 0.75, "hole_mass_mₑ": 0.46, "hole_masses_by_direction_mₑ": {"along b": 0.28, "normal to the bc plane": 0.35, "along c": 6.5}, "hole_density_of_states_mass_mₑ": 0.75, "effective_density_of_valence_states_at_300_K_per_cm3": 1.6e+19, "distance_to_the_next_valence_band_of_its_spin_eV": 0.69}, "ground_state": {"method": "r²SCAN", "program": "dft", "energy_above_hull_meV_per_atom": 1, "magnetic_order": "antiferromagnetic"}, "notes_on_the_results": {"notes": ["Electrons: 0.79 mₑ along c, 5.59 along b and 130 along a, with a harmonic mean of 2.06. Their density-of-states mass, with all bands and valleys, is 4.92 mₑ. At the edge's own wavevector, the next band of its spin lies 0.94 eV higher. Among the states within 0.1 eV of the edge, that vertical distance falls to about 0.75 eV.", "The gap of these bands, 0.83 eV, is well under HSE06's, 1.42, but HSE06 can overstate the gaps of such compounds, so either may be the nearer.", "The magnetic cell is twice as large as the crystal's primitive cell. That folds the bands, so the next band can be the same one, brought from another wavevector.", "The remaining notes are on the crystal's structure and ground state.", "Without a U, the gap in r²SCAN of a compound with moments on an open d shell can be several times too narrow."]}, "run_times": {"this_property": ["r²SCAN single point with band energies, 7 runs (20 atoms, 120 k-points, spin-polarised): from 13 s (bands at 1 k-point) to 3.0 min (bands at 320 k-points) on 16 vCPUs (Intel Xeon), summing to 10 min.", "BoltzTraP2, band interpolation and Boltzmann transport (20 atoms, 4 bands, 832 irreducible k-points): 43 s on 4 vCPUs (AMD EPYC).", "Together these used 2.8 vCPU-hours."]}}